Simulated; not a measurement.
{"property": "XPS core-level shifts at a defect", "host": "silicon", "formula": "Si", "space_group": "Fd-3m", "defect": "In on a site of Si next to Pt on a site of Si", "symbol": "In_Si–Pt_Si(-1)", "charge": -1, "series": ["Core-level shifts of In in silicon", "Core-level shifts of the host's atoms around a guest on a site of Si next to Pt on a site of Si in silicon"], "method": "Every value is calculated by DFT, and not measured, in the plane-wave PAW program VASP 6.6.1. The cell has 216 sites, on a lattice from r²SCAN in our DFT code, with one mean-value k-point, a cutoff of 320 eV and the PAW files In_d, Pt and Si_GW. The start is the lowest state of this charge in an earlier search of many sites, shapes and spins, in r²SCAN and HSE06. Its relaxation is in the meta-GGA r²SCAN, as a closed shell. That state's bonds, charges and core levels are used to choose at most three atoms, within 5.5 Å of the defect. On that structure, r²SCAN, the screened hybrid HSE06 and the GGA PBEsol give each one's binding energy as the difference of two total energies (ΔSCF), without and with a whole core hole. Its electron leaves the cell, the valence electrons relax, and the atoms and the other core electrons are held. The hole has no spin, and there is no spin–orbit coupling. Such an energy holds a constant of the PAW file, so only its shift is given, from a reference in the same supercell. Our own code aligns each cell with the perfect one by its far atoms' core levels, and takes out the potential of a charged defect's images, as Kumagai and Oba's point charges (Phys. Rev. B 89, 195205) in the crystal's calculated static permittivity. The warm-ups start from neutral atoms' density, which in a charged cell draws a harmless warning from VASP's mixer (BRMIX).", "definitions": "A positive shift is to a higher binding energy. It's that between two peaks of one sample, with one Fermi level, in the limit of few defects. A defect that moves the Fermi level also moves all the peaks together, which isn't counted. A charged defect's own potential is counted, with no screening by free carriers or by a nearby defect of the other sign. The initial-state part is from the Kohn–Sham core level in the ground state, and the screening part is the rest, which is negative where the electrons screen the hole better than at the reference. The final state is the one that an SCF with a closed shell reached, and there are no satellites, widths or intensities. Few atoms lie beside a dilute defect, so a shift doesn't show that its peak could be seen. A small v is a vacancy.", "lab_check": "This method missed its lab check, whose mark was a mean miss of 25%. On 36 shifts of a host's atom with one or two known bonds changed, r²SCAN's mean miss was 0.63 eV, or 56% of the measured shifts' mean size (59% in HSE06 and 52% in PBEsol). Of the 34 that were measured at 0.3 eV or more, it gave 33 the right sign and 1 almost no shift, but it gave the smaller shift of Si–H in silicon the wrong sign. All are lines of O, C, Si, Ge or As, so no metal's line was checked, and none was measured at a lone defect in a bulk crystal. They are of the same bond at a surface, at an interface or in a film, where its strain, screening and charge differ. Our shift was too large in 13 of the 14 where our defect was charged (mostly O–H), and too small in 15 of the 22 where it was neutral. On 6 shifts between two forms of a guest, mostly in heavily doped or implanted samples, r²SCAN's mean miss was 2.55 eV (89%), with every sign right. Most of that miss is from two shifts in SiO₂ between forms of opposite charge, which it made about 2.5 times too large.", "known_error": "In our tests in r²SCAN, a cell about twice as large moved 35 shifts at 16 charged defects by a mean 0.02 eV (1.5% of their mean size) and at most 0.08, and 12 shifts at 6 neutral ones by a mean 0.04 eV (6%) and at most 0.15, at a deep defect in silicon. A cutoff of 600 eV with harder PAW files for the light elements moved 20 shifts by a mean 0.01 eV (0.7%). Like atoms' core levels in the perfect cells differ by up to 0.04 eV, and mostly by under 0.01, so a shift of under 0.1 eV means little. Searching 61 defects again, with three times the random moves, found a lower state at 7 of their 183 stable charges (4%).", "notes": ["Of the reference Pt_Si(0): In the search for starts, another spin was too close to this closed shell to tell which is lower.", "With one k-point, atoms that should be alike beside a deep defect in silicon can differ in their places and shifts, and the most shifted of them is the one given. ", "In our tests on a few gas molecules, the frozen core of this PAW file for Si made Si 2p shifts about 10% larger than all-electron ΔSCF's in PySCF with bonds to F or Cl, and about 20% with bonds to O."], "run_times": ["r²SCAN relaxation in VASP, with core levels and a triplet's single point, 3 runs (216 atoms): 749 to 1,654 s each on 16 vCPUs (AMD EPYC, Intel Xeon).", "r²SCAN relaxation of the perfect cell in VASP, with core levels and Bader charges (216 atoms): 466 s on 16 vCPUs (AMD EPYC).", "r²SCAN single point in VASP, and its Bader charges in critic2 (216 atoms): 447 s on 16 vCPUs (Intel Xeon).", "r²SCAN single points without a core hole and with each, in VASP, from a semilocal warm-up, 4 runs (216 atoms): 386 to 2,796 s each on 16 vCPUs (AMD EPYC, Intel Xeon).", "HSE06 single point without a core hole, in VASP, from a semilocal warm-up, 3 runs (216 atoms): 1,251 to 1,316 s each on 16 vCPUs (AMD EPYC).", "HSE06 single point with a core hole, in VASP, from a semilocal warm-up, 4 runs (216 atoms): 870 to 1,249 s each on 16 vCPUs (AMD EPYC).", "PBEsol single points without a core hole and with each, in VASP, from a semilocal warm-up, 3 runs (216 atoms): 297 to 1,117 s each on 16 vCPUs (AMD EPYC).", "PBEsol single point without a core hole, in VASP, from a semilocal warm-up (216 atoms): 156 s on 16 vCPUs (AMD EPYC)."]}